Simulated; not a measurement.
{"formula": "BaSrMgAsP", "space_group": "Cmc2_1", "property": "dielectric response", "method": {"name": "r²SCAN perturbation theory for the field, and r²SCAN+rVV10 finite displacements for the vibrations, at 0 K", "program": "dft", "known_error": "In our tests against measurements, in r²SCAN, electronic permittivities of main-group and closed-shell compounds were typically 4% too high (65 crystals), and static ones under 20 were 4% off (85, mostly measured at room temperature)."}, "notes": ["In our tests on crystals that have gaps under 1.5 eV and no Pb or Bi, the electronic permittivity was up to 40% off.", "The indices and the reflectance, at normal incidence, hold well below the gap and above the vibrations, and the polarisability is by Clausius and Mossotti's relation. A single permittivity is a mean over directions, and the single index and the reflectance follow from the mean electronic permittivity. The principal indices are listed lowest first, and the birefringence is their spread.", "Tensors have x along a and y in the plane of a and b, and a Born tensor is that of the atom at its site's listed position, with a row for each direction of the field.", "The listed frequencies are harmonic, at Γ and transverse, with each degenerate set given once. Stability away from Γ wasn't calculated.", "The static permittivity is for a cell that keeps its shape, so it leaves out any part from a piezoelectric strain.", "The remaining notes are on the crystal's structure and ground state.", "The gap in r²SCAN+rVV10 is typically 20 to 30% too narrow, by our tests."], "caution": "Some of these results are doubtful; see the notes after them.", "values": {"static_permittivity": 15.2, "electronic_permittivity": 7.5, "ionic_permittivity": 7.71, "refractive_index": 2.74, "principal_refractive_indices": [2.731, 2.732, 2.752], "birefringence": 0.021, "reflectance_below_the_gap": 0.216, "electronic_polarisability_Å3_per_formula_unit": 23.7, "static_permittivity_tensor": [[14.9, 0, 0], [0, 15.9, 0], [0, 0, 14.8]], "electronic_permittivity_tensor": [[7.57, 0, 0], [0, 7.47, 0], [0, 0, 7.46]], "born_charges_e": [{"site": "Ba", "mean": 2.57, "tensor": [[2.39, 0, 0], [0, 3.09, 0.48], [0, 0.47, 2.21]]}, {"site": "Sr", "mean": 2.09, "tensor": [[2.31, 0, 0], [0, 1.67, 0.1], [0, 0.15, 2.3]]}, {"site": "Mg", "mean": 1.69, "tensor": [[1.91, 0, 0], [0, 1.57, 0.09], [0, -0.04, 1.58]]}, {"site": "As", "mean": -3.09, "tensor": [[-3.22, 0, 0], [0, -3.21, 0.06], [0, 0.05, -2.85]]}, {"site": "P", "mean": -3.26, "tensor": [[-3.4, 0, 0], [0, -3.12, -0.4], [0, -0.2, -3.25]]}], "infrared_active_frequencies_cm-1": [70, 74, 79, 84, 96, 107, 118, 122, 130, 135, 154, 165, 170, 199, 204, 210, 226, 228, 256, 272, 274, 283], "permittivity_that_each_adds": [0.37, 0.31, 0.03, 0.04, 0.01, 0.38, 1.31, 0.75, 0.67, 0.12, 0.29, 0.36, 0.02, 0.14, 1.01, 0.39, 0.53, 0.03, 0.05, 0.4, 0.12, 0.39], "other_optical_frequencies_cm-1": [63, 107, 119, 201, 282], "highest_polar_longitudinal_frequency_cm-1": 315}, "structure": {"cell": {"a": 4.484, "b": 17.455, "c": 7.426}, "sites": [["Ba", "4a", 0, 0.1996, 0], ["Sr", "4a", 0, 0.0311, 0.3045], ["Mg", "4a", 0, 0.409, 0.155], ["As", "4a", 0, 0.1649, 0.5683], ["P", "4a", 0, 0.4462, 0.5091]], "relaxed_in": "r²SCAN+rVV10", "starting_structure": "a calculated one from the Open Quantum Materials Database"}, "ground_state": {"method": "r²SCAN+rVV10", "program": "dft", "energy_above_hull_meV_per_atom": 3, "magnetic_order": "none"}, "notes_on_the_results": {"notes": ["The least direct gap is only 1.47 eV in r²SCAN+rVV10, whose gaps are usually too narrow, so the electronic permittivity and the figures that grow with it may be too large. In our tests r²SCAN's ε∞ was 7% above measurement in GaAs, but 29% in Cu₂O, whose band edge has d states.", "Of the 7.71 that the ions add to the mean permittivity, 1.31 comes from the vibration at 118 cm⁻¹ (kinetic energy 60% Ba, 18% Sr and 12% As), 1.01 from that at 204 cm⁻¹ (83% P and 15% Sr) and 0.75 from that at 122 cm⁻¹ (65% As and 24% Ba). The lowest vibration that adds 0.1 or more is at 70 cm⁻¹ (55% Ba and 36% Sr), and adds 0.37. The polar vibrations' mean frequency, weighted by what each adds and taken over inverse squares, is 130 cm⁻¹.", "The lowest optical vibration's kinetic energy is 94% Ba, and the highest one's 86% Mg and 11% As."]}, "run_times": {"this_property": ["r²SCAN+rVV10 finite-difference Γ-point phonons with their ground state (10 atoms, 120 k-points): 3.0 min on 16 vCPUs (Intel Xeon).", "r²SCAN DFPT permittivity and Born charges with their ground state (10 atoms, 120 k-points, further k-points of its own for the field's response): 97 s on 16 vCPUs (Intel Xeon).", "Together these used 73 vCPU-minutes."]}}